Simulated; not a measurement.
{"formula": "MnRh4Zn5", "space_group": "C2/m", "property": "magnetic moments under pressure", "method": {"name": "r²SCAN, from cells of slightly less and more volume with the shape and atoms relaxed, at 0 K", "program": "dft", "known_error": "In our tests of r²SCAN on three strongly magnetic metals, the net moment's fall with pressure was within 12% of the measured one in two of them, but three times too small in YFe₂, and in 29 crystals whose d ln m/d ln V was 1 or more, another meta-GGA found no magnetic order in half, and typically differed by a factor of two in the rest."}, "notes": ["The remaining notes are on the crystal's structure and ground state.", "r²SCAN can give a metal moments that are too large, or that the real one lacks, and can choose the wrong order."], "values": {"log_moment_slope_with_log_volume": 0.45, "hydrostatic_bulk_modulus_GPa": 170}, "structure": {"cell": {"a": 12.869, "b": 4.224, "c": 5.18, "beta": 106.77}, "sites": [["Mn", "2a", 0, 0, 0], ["Rh", "4i", 0.2003, 0, 0.3014], ["Rh", "4i", 0.4041, 0, 0.1276], ["Zn", "2c", 0, 0, 0.5], ["Zn", "4i", 0.2043, 0, 0.8069], ["Zn", "4i", 0.3962, 0, 0.6202]], "relaxed_in": "r²SCAN", "starting_structure": "a calculated one from the Alexandria database"}, "ground_state": {"method": "r²SCAN", "program": "dft", "energy_above_hull_meV_per_atom": 10, "magnetic_order": "antiferromagnetic"}, "notes_on_the_results": {"notes": ["With 2% less and more volume (steps of 0.02 in ln V), and the shape and atoms relaxed, in the same magnetic order, the pressure changes by +3.57 and −3.23 GPa, which is a bulk modulus of 170 GPa. Each 1% of volume changes a by 0.39%, b by 0.30% and c by 0.33%, and the angles too.", "The integral of the spin density's size, which is 0.49 μB per atom, changes by −0.92% when squeezed and by +0.88% when stretched, so d ln m/d ln V is 0.45."]}, "run_times": {"this_property": ["r²SCAN relaxation in a fixed cell, 9 runs (20 atoms, 336 k-points, spin-polarised): from 35 s (1 step) to 73 s (4 steps) on 16 vCPUs, summing to 7.8 min."]}}